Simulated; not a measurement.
{"fragment": "SiH4", "formula": "SiH4", "covered_by": "O*, 18 in the cell, or 14.5 a nm²", "face": "tetragonal WSi₂(112)", "about": "Part of a network of reactions for the thermal atomic layer deposition of WSi2 on itself. The slab was cut from the crystal at rev-vdW-DF2's lattice (a = 3.226, c = 7.858 Å), and is 8.4 Å thick, with its lowest 57% of atoms held and Si outermost. In rev-vdW-DF2 it had the lowest surface energy of 19 endings of 9 low-index faces that aren't polar, each in its smallest cell, at chemical potentials midway between those of the film's equilibria with its two neighbouring solids. In rev-vdW-DF2's tests of this slab with Cl, CO and an adatom, a finer k-mesh than the energies' moved an energy of adsorption by up to 0.005 eV (0.3%), a wider cell (where the site was the same) by 0.04 eV (2.4%), and more held layers by 0.09 eV (5.5%), where the percentages are of those energies' mean size. Its outer atoms shift off their symmetric places, in patterns that lie within 0.02 eV a cell of one another. The film is taken to be this form of the crystal, though it may grow in another, or be amorphous.", "method": "Plane-wave PAW DFT in our DFT code. rev-vdW-DF2 made the structures and vibrations, from starts that learned potentials proposed, and r²SCAN+rVV10, optB88-vdW and RPBE are single points on those structures. optB88-vdW is close kin to rev-vdW-DF2, so their agreement shows little. RPBE has no dispersion, so it binds large fragments too weakly, to the slab and to each other. A star marks what is adsorbed. Energies are electronic, with no zero-point energy unless they say so. PET-MAD ran with D3 dispersion. The slab is W24Si60, with its lowest 48 atoms held, in a cell of 1.24 nm² by 27.5 Å, with a dipole correction. Its k-mesh is 2×2 shifted for structures and 3×3 for energies, which are extrapolated from a Gaussian smearing of 0.2 eV. Each energy had a search for lower electronic states. rev-vdW-DF2's also tested for a magnet, and the other methods have spin only where it found one. In a bond or a structure the slab's atoms are marked (s) and the layer's (l), and z is from the slab's highest atom under the layer alone. Atoms count as bonded within 1.22 times the sum of their covalent radii plus 0.1 Å, and hollows of different stacking aren't told apart. Wavenumbers are with the slab held still, so by the reduced mass the stretch of a bond to one of its atoms is too low, by up to about half where that atom is much the lighter. The layer is held still too, so the stretch of a heavy atom's bond to one of its light atoms can be several times too low. The layer's copies are spectators, and whatever the equation names is added to them. Every structure has that same count, which stay whole on the slab but are arranged anew, and its energy is taken against the layer alone, as its own search arranged it, which needn't be the lowest way. What is added can squeeze the spectators into the rest of a small cell, which can cost more than on a wide face at this coverage. Only a metal atom that is added, bare or in a complex, may bond to spectators, and not if one of its ligands is their like. Any other bond to one counts as another species, and so as another step. Whether such a layer would form, or last at a process's temperature, isn't tested here.", "the_layer_alone_in_rev-vdW-DF2": {"copies_by_their_bonds": {"O to 2 Si": 12, "O to 1 Si and 1 W": 3, "O to 2 Si and 1 W": 3}, "copies_under_a_slab_atom": 3, "it_rebuilds_the_face": "It moves atoms of the slab by up to about 1.5 Å."}, "known_errors": ["Against 9 binding energies of H, O and small molecules on Ru, Rh and Ir, derived from measurements, the mean absolute error was 0.33 eV (29% of the mean size) in rev-vdW-DF2, 0.49 (43%) in r²SCAN+rVV10, 0.33 (29%) in optB88-vdW and 0.29 (25%) in RPBE. In rev-vdW-DF2, all of them were too strong. RPBE's error is mostly that of NH₃ and two alkanes, which it binds too weakly or not at all. In rev-vdW-DF2, 7 differences between them of over 0.2 eV (0.61 on average) were 25% off, and 100% had the right sign. So rev-vdW-DF2 missed our pass mark (0.2 eV and 25%, with differences under 50% off and 85% right in sign). Trends between faces are barely tested. No measured case had a halogen, a precursor or a large ligand, or was on Mo or a compound.", "That check is of clean faces. Among spectators only two values were checked, water's binding among O on Ru and CO's barrier to burning among O on Rh (with 0.44 of a layer, against the measured 0.5), and the mean absolute error was 0.18 eV (20% of the mean size) in rev-vdW-DF2, 0.33 (37%) in r²SCAN+rVV10, 0.18 (21%) in optB88-vdW and 0.27 (30%) in RPBE. These are too few for a pass.", "A lower arrangement may exist. A fragment that is no step's reactant has seldom had such a start.", "Of 161 random states and tops on covered faces, a search twice as long from another seed found one lower by over 0.1 eV for 29 (18%), by 1.12 eV at most, and only a higher one for 25. It found one for 1 of the 2 that had none.", "In 14 random cases with no spin in the narrower cells, VASP's r²SCAN+rVV10 gave the saddles' heights over their two ends within 0.008 eV of this program's on average (1.0% of their mean size), and 0.04 eV at worst."], "search": "The learned potential PET-MAD relaxed 112 starts, and then 64 changes to the lowest. The starts brought the free molecule down onto the layer or into a hole in it, or took its poses from the clean face, so a lower form may lie behind a barrier. Some were set aside, as one of the slab's atoms left its site (12 starts); it bonded to a spectator (9 starts). Another learned potential relaxed the lowest again. DFT relaxed 6 of the proposed structures.", "reaction": "SiH4(g) → SiH4*", "its_energy_eV": {"covered": {"rev-vdW-DF2": -0.34, "r²SCAN+rVV10": -0.38, "optB88-vdW": -0.43, "RPBE": 0.15, "range": "0.58 eV, 178% of their mean size (0.09 eV without RPBE)", "signs": "differ, but only by RPBE's"}, "clean": {"rev-vdW-DF2": -0.23, "r²SCAN+rVV10": -0.23, "optB88-vdW": -0.28, "RPBE": 0.1}}, "rise_from_the_clean_face_eV": {"rev-vdW-DF2": -0.11, "r²SCAN+rVV10": -0.15, "optB88-vdW": -0.15, "RPBE": 0.04, "range": "0.19 eV, 169% of their mean size (0.04 eV without RPBE)", "signs": "differ, but only by RPBE's"}, "in_rev-vdW-DF2": {"bonded": "H to 1 Si", "bonded_on_the_clean_face": "no bond to the slab", "bonds_to_the_slab_Å": {"H3–Si(s)": [1.86]}, "own_bonds_Å": {"Si1–H2": 1.49, "Si1–H3": 1.53, "Si1–H4": 1.48, "Si1–H5": 1.48}, "bader_charge_e": 0.07, "bader_charges_e": {"Si1": 2.62, "H2": -0.63, "H3": -0.67, "H4": -0.63, "H5": -0.62}, "work_function_eV": {"the_layer_alone": 6.02, "with_it": 5.48}, "wavenumbers_cm-1": "54 69 120 157 314 446 838 861 905 917 1025 1919 2192 2218 2232", "to_the_nearest_spectators_Å": ["H3–O(l) 2.50", "H5–O(l) 3.08", "Si1–O(l) 3.15"], "structure_Å": "Si1 0.00 0.00 2.92; H2 0.19 -1.25 3.71; H3 0.74 -0.26 1.61; H4 0.66 1.18 3.54; H5 -1.41 0.26 2.56; Si(s) 1.33 0.64 0.08; O(l) 2.77 0.97 0.83; O(l) -2.38 1.20 -0.21; O(l) 0.39 1.93 0.46"}, "notes": ["SiH4* is bound differently on the clean face (no bond to the slab), so the two faces' values are of unlike states."], "notes_on_the_results": {"doubts": ["SiH4*, with the layer, moves an atom of the slab by about 1.7 Å, so it doesn't simply lie on the face as that was cut."]}, "run_times": ["a search for a fragment's layers with the learned potential PET-MAD (113 atoms): 4,256 s on 16 vCPUs (AMD EPYC).", "anneals by molecular dynamics, and relaxations with a learned potential, and not DFT (102 atoms): 132 s on one shared H100.", "relaxations with a learned potential, and not DFT, 2 runs (102 to 107 atoms): 1 to 3 s each on one shared H100.", "rev-vdW-DF2 relaxation of a slab in our DFT code, 9 runs (102 to 107 atoms): 80 to 236 s each on 16 vCPUs (AMD EPYC, Intel Xeon).", "rev-vdW-DF2 single point on a slab in our DFT code, with a search for lower electronic states, 4 runs (102 to 107 atoms): 23 to 380 s each on 16 vCPUs (AMD EPYC).", "a search for a fragment's poses with the learned potential PET-MAD (89 atoms): 140 s on 16 vCPUs (AMD EPYC).", "a search for a fragment's poses among spectators with the learned potential PET-MAD (107 atoms): 1,069 s on 16 vCPUs (Intel Xeon).", "r²SCAN+rVV10 single point on a slab in our DFT code, with a search for lower electronic states, 2 runs (102 to 107 atoms): 127 to 327 s each on 16 vCPUs (AMD EPYC, Intel Xeon).", "optB88-vdW single point on a slab in our DFT code, with a search for lower electronic states, 2 runs (102 to 107 atoms): 144 to 167 s each on 16 vCPUs (Intel Xeon).", "RPBE single point on a slab in our DFT code, with a search for lower electronic states, 2 runs (102 to 107 atoms): 39 to 53 s each on 16 vCPUs (AMD EPYC, Intel Xeon).", "rev-vdW-DF2 force constants of an adsorbate by finite differences in our DFT code (107 atoms): 348 s on 16 vCPUs (AMD EPYC)."]}